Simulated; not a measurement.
{"formula": "Sr6Sn2ON", "space_group": "Fm-3m", "property": "Bader charges", "method": {"name": "r²SCAN+rVV10, with Bader's analysis of the density", "program": "our DFT code", "known_error": "In our tests on over 100 crystals, our DFT code's and VASP's mean charges of an element differed by 0.01 e in the median, and by about 0.3 e at most, in perchlorates, where our DFT code's match a calculation with all the electrons."}, "notes": ["A Bader charge is not an oxidation state: in a salt it's usually smaller, and in an alloy it also counts how the atoms share the space.", "Our own script averages the atoms' charges, and gives any maximum of the density on a bond between two like atoms of a non-metal or metalloid to those atoms.", "Electrons between the atoms, as in an electride, count as an atom's unless the density has a maximum there.", "The values leave out spin–orbit coupling."], "structure": {"cell": {"a": 10.324}, "sites": [["Sr", "24e", 0.2517, 0, 0], ["Sn", "8c", 0.25, 0.25, 0.25], ["O", "4a", 0, 0, 0], ["N", "4b", 0.5, 0.5, 0.5]], "relaxed_in": "r²SCAN+rVV10", "starting_structure": "a calculated one from the Materials Project"}, "values": {"mean_charges_e": {"Sr": 1.34, "Sn": -2.22, "O": -1.56, "N": -2.02}, "mean_basin_volumes_Å3": {"Sr": 20.5, "Sn": 57.3, "O": 17.5, "N": 20.1}}, "ground_state": {"method": "r²SCAN+rVV10", "program": "our DFT code", "energy_above_hull_meV_per_atom": 0, "magnetic_order": "none"}, "run_times": {"this_property": ["Our DFT code, r²SCAN+rVV10 single point with Bader charges (10 atoms, 7×7×7 k-mesh): 20 s on 4 vCPUs (AMD EPYC)."]}}